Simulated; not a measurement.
{"formula": "C13H15NO5S", "space_group": "P-1", "property": "orbital make-up of the electronic states", "method": {"name": "r²SCAN+rVV10, with Löwdin's projections of the states", "program": "our DFT code", "known_error": "In our tests on 61 crystals, our DFT code and VASP agreed within 0.05 eV on a centre and 1 point on a share nine times in ten, but another choice of orbitals often changes a share by 10 to 60% of itself, and typically moves a centre by 0.1 eV, or by 0.3 for an early metal's d and 0.7 for a metal's p."}, "notes": ["Our DFT code projects the states on free atoms' orbitals, made orthogonal by Löwdin's method, and our own script averages over energy, so counts and shares are approximate.", "A shell's centre is the mean energy of the middle 80% of its filled states, over all its element's atoms, and its marks are the means around their 10% and 90% points. Its count includes its share of the bonds, so a formally empty shell has one too.", "Energies are from the valence-band top, and states are counted down to −12 eV. A shell may have gaps between its marks, so its centre is a mean and needn't be a level. Weight in a distant band can pull a mark far out, and the centre too.", "The shares of the highest filled and the lowest empty state are means over any states that are degenerate with them. Those within 0.3 eV can differ, since a flatter band nearby can outweigh that state.", "The rest of the states lies in shells that aren't named, such as most elements' outer s, or in no orbital, as between the atoms.", "The remaining notes are on the crystal's structure and ground state.", "In a crystal of molecules, the gap in r²SCAN+rVV10 was typically 35 to 45% narrower than by G₀W₀ in our tests."], "caution": "Some of these results are doubtful; see the notes after them.", "values": {"filled_shells": {"C 2p": {"electrons_per_atom": 2.8, "centre_eV": -4.98, "lower_mark_eV": -9.3, "upper_mark_eV": -1.4}, "H 1s": {"electrons_per_atom": 0.7, "centre_eV": -5.21, "lower_mark_eV": -9.8, "upper_mark_eV": -2.4}, "O 2p": {"electrons_per_atom": 4.5, "centre_eV": -3.77, "lower_mark_eV": -7.5, "upper_mark_eV": -1.2}, "N 2p": {"electrons_per_atom": 3.4, "centre_eV": -4.58, "lower_mark_eV": -9.6, "upper_mark_eV": -0.4}, "S 3p": {"electrons_per_atom": 1.5, "centre_eV": -7.39, "lower_mark_eV": -10.8, "upper_mark_eV": -4.1}}, "shares_within_0.3_eV_of_the_valence_band_top_percent": {"C 2p": 56, "N 2p": 20, "O 2p": 16, "H 1s": 3, "the rest": 5}, "shares_within_0.3_eV_of_the_conduction_band_bottom_percent": {"C 2p": 78, "O 2p": 14, "N 2p": 2, "H 1s": 1, "S 3p": 1, "the rest": 4}, "shares_of_the_highest_filled_state_percent": {"C 2p": 66, "N 2p": 16, "O 2p": 12, "H 1s": 2, "the rest": 4}, "shares_of_the_lowest_empty_state_percent": {"C 2p": 78, "O 2p": 13, "N 2p": 2, "H 1s": 1, "S 3p": 1, "the rest": 4}}, "structure": {"cell": {"a": 7.815, "b": 8.059, "c": 10.562, "alpha": 90.55, "beta": 80.39, "gamma": 79.78}, "sites": [["C", "2i", 0.0149, 0.2543, 0.1883], ["C", "2i", 0.0489, 0.8798, 0.3247], ["C", "2i", 0.1373, 0.0051, 0.2804], ["C", "2i", 0.1255, 0.5938, 0.7686], ["C", "2i", 0.1374, 0.0878, 0.6097], ["C", "2i", 0.1776, 0.6134, 0.4157], ["C", "2i", 0.3204, 0.9703, 0.2146], ["C", "2i", 0.3183, 0.1066, 0.8887], ["C", "2i", 0.3836, 0.2152, 0.5447], ["C", "2i", 0.4013, 0.8083, 0.1635], ["C", "2i", 0.4242, 0.0956, 0.2064], ["C", "2i", 0.3974, 0.9429, 0.8449], ["C", "2i", 0.4201, 0.232, 0.8863], ["H", "2i", 0.0316, 0.8342, 0.8712], ["H", "2i", 0.074, 0.6583, 0.4969], ["H", "2i", 0.0804, 0.5077, 0.7068], ["H", "2i", 0.1337, 0.2901, 0.1338], ["H", "2i", 0.1561, 0.5262, 0.8532], ["H", "2i", 0.1842, 0.4793, 0.3964], ["H", "2i", 0.1778, 0.1367, 0.9253], ["H", "2i", 0.2452, 0.6311, 0.7173], ["H", "2i", 0.3021, 0.6371, 0.4395], ["H", "2i", 0.3197, 0.8437, 0.8505], ["H", "2i", 0.3652, 0.2228, 0.2413], ["H", "2i", 0.3639, 0.3588, 0.9245], ["H", "2i", 0.4112, 0.1576, 0.4482], ["H", "2i", 0.4114, 0.3428, 0.5432], ["H", "2i", 0.4633, 0.1373, 0.6047], ["O", "2i", 0.0589, 0.1684, 0.3023], ["O", "2i", 0.156, 0.7018, 0.0655], ["O", "2i", 0.1997, 0.2334, 0.5981], ["O", "2i", 0.2265, 0.9518, 0.573], ["O", "2i", 0.3592, 0.4929, 0.1672], ["N", "2i", 0.1323, 0.7082, 0.3037], ["S", "2i", 0.2618, 0.6615, 0.1639]], "relaxed_in": "r²SCAN+rVV10", "starting_structure": "a measured one from the Crystallography Open Database"}, "ground_state": {"method": "r²SCAN+rVV10", "program": "our DFT code", "energy_above_hull_meV_per_atom": 257, "magnetic_order": "none"}, "notes_on_the_results": {"notes": ["What a shell has below the lowest energy that is counted, as in the 2s bands of N, O and F, is left out, so its count can be short. That limit may run through a band here, so the marks and centres of S 3p may depend on it."]}, "run_times": {"this_property": ["Our DFT code, r²SCAN+rVV10 single point with density of states (70 atoms, 48 k-points, 336-point k-mesh for the density of states): 6.2 min on 16 vCPUs (Intel Xeon)."]}}